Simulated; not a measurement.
{"material": "A free film of monoclinic (P2₁/c) ZrO2 with (010) faces, 6 layers of cations thick, at its crystal's own lattice, with 1 × (NH3 taken up) on each face of the cell", "series": ["A free film of monoclinic (P2₁/c) ZrO2 with (010) faces, 6 layers of cations thick, at its crystal's own lattice, with both faces ended alike. What changes is the ending.", "A free film of ZrO2 with faces that come from the fluorite cube's {100}, 6 layers of cations thick, at its crystal's own lattice, with 1 × (NH3 taken up) on each face of the cell. What changes is the phase and its face.", "A free film of a compound in the phase monoclinic (P2₁/c) with (010) faces, 6 layers of cations thick, at its crystal's own lattice, with 1 × (NH3 taken up) on each face of the cell. What changes is the compound.", "A free film of monoclinic (P2₁/c) ZrO2 with (010) faces, 6 layers of cations thick, at its crystal's own lattice, with n × (NH3 taken up) on each face of the cell. What changes is the number n."], "method": "Plane-wave PAW DFT in VASP 6.6.1, with static nuclei and a 600 eV cutoff, on a neutral periodic film of Zr12O24H6N2 with 14 Å of vacuum and a dipole correction. It was cut from the crystal's r²SCAN+rVV10 structure (indexed on a cell of 5.130, 5.234 and 5.291 Å at 90.0°, 99.1° and 90.0°), with a face of 5.130 × 5.291 Å at 80.9°. Energies are on a 2×2 k-mesh that is shifted off Γ. Levels are on a 2×2 one with Γ, which can miss a band's edge, and so are HSE06's energies, as differences from r²SCAN+rVV10's. One-shot HSE06 is HSE06's energy and levels on r²SCAN+rVV10's orbitals, without self-consistency. There is no vibrational energy, substrate or electrode. The learned potential PET-MAD, with an electrostatic term of ours, relaxed 483 arrangements of a face on 1 cut of the crystal, with the inside held, and then 35 whole films. It also relaxed 1 start made from the forms that like films take at another thickness or strain, in a smaller cell or in a like compound. This film comes from such a start. With steps from PET-MAD, r²SCAN+rVV10 relaxed 4 structures, and this is the lowest that keeps the phase. The others ended +0.25, +0.44 and +0.61 eV from it. No larger cell was searched, and no other phase unless this film or a like one fell into it. Every atom was free, with no symmetry. The other functionals' values are single points on that structure and on its crystal's. By our own marks, a film keeps its phase if at most a twentieth of its middle layers' bonds break, as few are new, and as vectors they lie within 0.42 Å of the crystal's on average. A bond that moves by over 1.2 Å counts as broken.", "known_errors": ["r²SCAN+rVV10's adsorption energies of water, with no vibrations, against 10 heats measured on oxides' powders: 39% off on average (our mark is 25%), and 10 are too large in size; the changes between them are 59% off (mark 50%), and 26 of 33 go the right way. This missed our marks.", "r²SCAN+rVV10's adsorption energies of water and ammonia, with no vibrations, against 6 from thermal desorption off single faces of TiO2 and MgO: 24% off on average (our mark is 25%), and 5 are too large in size; the changes between them are 40% off (mark 50%), and 6 of 6 go the right way. This met our marks.", "r²SCAN+rVV10's surface energies with water, against 7 measured on powders: 62% off on average (our mark is 25%), and 0 are too large in size; the changes between them are 92% off (mark 50%), and 13 of 17 go the right way. This missed our marks.", "The crystals' ionisation energies in HSE06, one-shot or self-consistent, against 9 from photoemission on oxides and GaN: 7% off on average (our mark is 10%), and 3 are too large in size; the changes between them are 71% off (mark 50%), and 24 of 27 go the right way. This missed our marks.", "A search with twice the effort, from another seed, found a lower form, by over 0.02 J/m², in 3 of 34 films with an ending or moved ions that keep their phase. The largest gain was 0.09 J/m², or 8% of their mean surface energy.", "The records give the forms so found, but a film with no such start may have missed as much.", "With hydrogen on the faces, the levels depend on which of several nearly tied arrangements is lowest. In 33 of our first 94 watered films with several forms, those within 0.1 eV of each other differed by over 0.5 eV in the vacuum's step, and by up to 1.9 eV, or 30% of an ionisation energy.", "In PBEsol, Quantum ESPRESSO's energies for each area differ from VASP's by 1.1% on average, in 82 of our bare films.", "On average over the 319 of our bare ZrO2 films that had both, one-shot HSE06 differs from self-consistent HSE06 by 0.2% in the energy for each area, +0.05 eV (+0.6%) in the ionisation energy and +0.12 eV (+2.4%) in the gap."], "thickness_at_the_crystal's_density_nm": 1.57, "r²SCAN+rVV10_phase": "Of the 42 bonds that its middle has as cut, it has broken 2, and it has made 0 new. As vectors they lie 0.28 Å from the crystal's. The coordination there is 6.6. So it keeps its phase.", "energies": {"about": "The film's energy over that of its crystal and the gases, for the area of its two faces, so it's their mean. The cell takes up 2 NH3, as free molecules at 0 K.", "surface_energy_J_per_m2": {"r²SCAN+rVV10": 0.987, "r²SCAN": 0.877, "PBEsol": 0.795, "LDA": 0.801, "one-shot HSE06": 0.886, "HSE06": 0.882, "spread_as_percent_of_the_main_value": 19}, "the_compound's_usual_phase": "monoclinic (P2₁/c)", "the_film's_energy_over_that_phase's_crystal_and_the_gases_meV_per_cation": {"r²SCAN+rVV10": 275.2, "r²SCAN": 244.6, "PBEsol": 221.6, "LDA": 223.3, "one-shot HSE06": 246.9, "HSE06": 245.9}, "coverage": "3.73 × (NH3 taken up) per nm²", "energy_of_the_change_from_the_bare_film_eV": {"for": "each (NH3 taken up)", "r²SCAN+rVV10": -1.029, "r²SCAN": -0.854, "PBEsol": -0.897, "LDA": -1.303, "one-shot HSE06": -0.685, "HSE06": -0.693, "methods_agree_on_the_sign": "yes"}}, "r²SCAN+rVV10_stress": {"about": "The film's stress beyond its crystal's, as the mean of its two faces. It's positive where a face would shrink, and x is along the cell's first axis.", "surface_stress_N_per_m": {"xx": -0.1, "yy": 3.82, "xy": 0.9}}, "levels_eV": {"the_top's_vacuum_over_the_bottom's": {"r²SCAN+rVV10": 0.0, "r²SCAN": 0.0, "PBEsol": 0.0, "LDA": 0.0, "HSE06": 0.0}, "about_the_edges": "Against the vacuum beside each face. The film's own edges are its last filled and first empty levels, wherever in the film they lie. The crystal's edges are those of the bulk, placed by the mean potential at the middle layers' cations, so they leave out surface states and confinement.", "the_film's_own_edges": {"r²SCAN+rVV10": {"top": {"ionisation_energy": 5.82, "electron_affinity": 1.8}, "bottom": {"ionisation_energy": 5.82, "electron_affinity": 1.79}, "gap": 4.03}, "one-shot HSE06": {"top": {"ionisation_energy": 6.57, "electron_affinity": 1.33}, "bottom": {"ionisation_energy": 6.57, "electron_affinity": 1.33}, "gap": 5.24}, "HSE06": {"top": {"ionisation_energy": 6.55, "electron_affinity": 1.4}, "bottom": {"ionisation_energy": 6.54, "electron_affinity": 1.4}, "gap": 5.15}}, "the_crystal's_edges": {"r²SCAN+rVV10": {"top": {"ionisation_energy": 5.74, "electron_affinity": 1.59}, "bottom": {"ionisation_energy": 5.73, "electron_affinity": 1.59}, "gap": 4.14}, "one-shot HSE06": {"top": {"ionisation_energy": 6.47, "electron_affinity": 1.15}, "bottom": {"ionisation_energy": 6.46, "electron_affinity": 1.15}, "gap": 5.31}, "HSE06": {"top": {"ionisation_energy": 6.44, "electron_affinity": 1.22}, "bottom": {"ionisation_energy": 6.44, "electron_affinity": 1.22}, "gap": 5.22}}, "change_in_the_crystal's_ionisation_energy_from_the_bare_film_as_the_faces'_mean": {"r²SCAN+rVV10": -2.34, "one-shot HSE06": -2.34, "HSE06": -2.39, "methods_agree_on_the_sign": "yes"}, "a_triplet's_energy_over_this_state_in_r²SCAN+rVV10": "about 4.2. "}, "r²SCAN+rVV10_structure": {"about": "Coordinations are Hoppe's effective ones, with their weighted bond lengths. An anion's charge is Bader's, with its hydrogens'. A face's anions are those down to 1.2 Å under its outer layer of cations.", "space_group_within_0.05_A": "Pc", "its_cut_leaves_two_like_faces": true, "the_crystal": {"coordination": 6.7, "bond_A": 2.143, "bader_charge_e": 2.67, "anions": ["4 O on 3 cations at 2.10 Å, -1.31 e", "4 O on 4 cations at 2.21 Å, -1.36 e"]}, "layers_of_cations_from_the_top": {"coordination": [5.8, 6.5, 6.6, 6.6, 6.5, 5.8], "bond_A": [2.124, 2.147, 2.137, 2.137, 2.147, 2.124], "bader_charge_e": [2.63, 2.66, 2.67, 2.67, 2.66, 2.63]}, "spacings_between_them_A": [2.412, 2.665, 2.6, 2.665, 2.412], "their_changes_from_the_crystal's_percent": [-7.8, 1.8, -0.7, 1.8, -7.8], "each_face's_anions_and_any_foreign_ones_inside": {"top": ["1 NH3 on 1 cation at 2.40 Å, +0.07 e", "2 O on 2 cations at 2.01 Å, -1.28 e", "2 O on 4 cations at 2.23 Å, -1.38 e"], "bottom": ["1 NH3 on 1 cation at 2.40 Å, +0.06 e", "2 O on 2 cations at 2.01 Å, -1.28 e", "2 O on 4 cations at 2.23 Å, -1.38 e"]}, "cell_A": [[5.13, 0.0, 0.0], [0.84, 5.224, 0.0], [0.0, 0.0, 32.3]], "fractional_positions": {"H": "0.3561 0.8450 0.7831; 0.3899 0.1231 0.7621; 0.6408 0.8854 0.7618; 0.6406 0.3852 0.2382; 0.3899 0.6230 0.2379; 0.3559 0.3450 0.2169", "N": "0.4403 0.9293 0.7596; 0.4402 0.4292 0.2404", "O": "0.4716 0.4540 0.7302; 0.9560 0.9689 0.7295; 0.9983 0.4994 0.6734; 0.4960 0.9960 0.6697; 0.5055 0.4986 0.6500; 0.9977 0.0137 0.6483; 0.0971 0.6101 0.5942; 0.5375 0.0230 0.5869; 0.6065 0.5384 0.5721; 0.0595 0.1423 0.5699; 0.9342 0.8476 0.5140; 0.4444 0.0330 0.5025; 0.4444 0.5330 0.4975; 0.9342 0.3475 0.4861; 0.0595 0.6422 0.4301; 0.6066 0.0383 0.4279; 0.5375 0.5229 0.4131; 0.0972 0.1100 0.4058; 0.9977 0.5136 0.3517; 0.5055 0.9984 0.3500; 0.4960 0.4958 0.3303; 0.9982 0.9993 0.3266; 0.9560 0.4687 0.2705; 0.4716 0.9538 0.2699", "Zr": "0.2592 0.7531 0.6997; 0.7465 0.2429 0.6952; 0.7489 0.7378 0.6232; 0.2426 0.2570 0.6224; 0.2835 0.7982 0.5470; 0.7275 0.2295 0.5335; 0.7275 0.7294 0.4666; 0.2835 0.2981 0.4530; 0.2426 0.7568 0.3777; 0.7489 0.2376 0.3769; 0.7465 0.7427 0.3048; 0.2592 0.2529 0.3004"}}, "run_times": ["a crystal's r²SCAN+rVV10 relaxation in VASP, with steps from PET-MAD, 10 runs (12 to 24 atoms): 274 to 1,537 s each on 16 vCPUs (AMD EPYC, Intel Xeon).", "a search of the faces with the learned potential PET-MAD, 5 runs (36 to 44 atoms): 97 to 226 s each on 16 vCPUs (AMD EPYC, Intel Xeon).", "a film's r²SCAN+rVV10 relaxation in VASP, with steps from PET-MAD, 5 runs (36 to 44 atoms): 477 to 603 s each on 16 vCPUs (AMD EPYC, Intel Xeon).", "relaxations with the learned potential PET-MAD, 4 runs (36 to 44 atoms): 26 to 37 s each on 8 vCPUs (AMD EPYC, Intel Xeon).", "a film's single points in VASP, in r²SCAN+rVV10, r²SCAN, PBEsol and the LDA, with Bader's charges by critic2, 2 runs (36 to 44 atoms): 552 to 760 s each on 16 vCPUs (AMD EPYC).", "a film's r²SCAN+rVV10 single point in VASP, as a triplet (44 atoms): 1,808 s on 16 vCPUs (AMD EPYC).", "a film's one-shot HSE06 single point in VASP, after one in r²SCAN+rVV10, 2 runs (36 to 44 atoms): 327 to 430 s each on 16 vCPUs (AMD EPYC, Intel Xeon).", "a film's HSE06 single point in VASP, after one in r²SCAN+rVV10, 2 runs (36 to 44 atoms): 2,090 to 2,554 s each on 32 vCPUs (AMD EPYC, Intel Xeon).", "a crystal's single points in VASP, in r²SCAN+rVV10, r²SCAN, PBEsol and the LDA, with Bader's charges by critic2 (12 atoms): 173 s on 8 vCPUs (AMD EPYC).", "a crystal's one-shot HSE06 single point in VASP, after one in r²SCAN+rVV10, 2 runs (12 atoms): 112 to 197 s each on 8 vCPUs (AMD EPYC).", "a crystal's HSE06 single point in VASP, after one in r²SCAN+rVV10 (12 atoms): 1,066 s on 16 vCPUs (AMD EPYC).", "a crystal's single points in VASP, in r²SCAN+rVV10, r²SCAN, PBEsol and the LDA, with Bader's charges by critic2 (12 atoms): 179 s on 16 vCPUs (AMD EPYC).", "a crystal's HSE06 single point in VASP, after one in r²SCAN+rVV10 (12 atoms): 1,148 s on 32 vCPUs (AMD EPYC).", "a crystal's r²SCAN+rVV10 relaxation in VASP, with steps from PET-MAD, 2 runs (12 atoms): 330 to 446 s each on 8 vCPUs (Intel Xeon).", "a molecule's r²SCAN+rVV10 relaxation in VASP, and its single points in the other functionals (4 atoms): 344 s on 16 vCPUs (Intel Xeon)."]}